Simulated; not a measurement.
{"formula": "Sc4Ge2Sb", "space_group": "I-42d", "property": "relaxed structure and formation energy", "method": {"name": "r²SCAN", "program": "dft", "known_error": "On alloys and other crystals with few anions or none in our tests, it missed measured formation enthalpies by 0.05 eV per atom and volumes by 1.5% on average. Its competing phases and elements may have used any of our builds. Put on one zero, their energies agreed within 0.13 meV per atom in nine of ten, but about one magnetic run in fifty ended in another state."}, "notes": ["A learned potential took the relaxation's first steps, and DFT finished it. No distortion of lower symmetry was looked for, except any that an order of spins or orbitals brings, so the crystal may be unstable against one.", "The values with spin–orbit coupling rest on a further run, with no atom moved and the spins started along c. All the others leave it out.", "The hull is built from a list of measured and predicted phases of these elements, in the same method. Most of those were relaxed by a learned potential and then loosely by DFT, which in a few left the potential's cell as it was.", "In our tests the cohesive energies of 22 transition metals missed by 0.4 eV per atom on average, and a compound carries its elements' errors in proportion.", "The states at the Fermi level are averaged over about 0.1 eV.", "The formation energy is relative to hcp Sc (ferromagnetic in r²SCAN, unlike the real metal; the moments lower that metal by about 40 meV per Sc atom), diamond Ge and rhombohedral Sb.", "Our list of phases has no other structure of this formula, so none was compared."], "caution": "Some of these results are doubtful; see the notes after them.", "structure": {"cell": {"a": 8.465, "c": 8.305}, "sites": [["Sc", "16e", 0.0722, 0.1717, 0.3154], ["Ge", "8d", 0.3681, 0.25, 0.125], ["Sb", "4a", 0, 0, 0]], "relaxed_in": "r²SCAN", "before_relaxation": {"source": "a calculated one from the Alexandria database", "space_group": "I-42d", "cell": {"a": 8.47, "c": 8.334}, "sites": [["Sc", "16e", 0.0726, 0.172, 0.3139], ["Ge", "8d", 0.3685, 0.25, 0.125], ["Sb", "4a", 0, 0, 0]]}}, "values": {"formation_energy_eV_per_atom": -0.943, "energy_above_hull_meV_per_atom": 49, "cohesive_energy_eV_per_atom": 4.72, "band_gap_eV": 0.0, "states_at_fermi_level_per_eV_per_atom": 0.62, "unenhanced_sommerfeld_coefficient_mJ_per_K2_per_mol_of_atoms": 1.46, "density_g_per_cm3": 4.99, "volume_Å3_per_atom": 21.25, "magnetic_order": "ferromagnetic", "kind_of_order_is_decided_in_this_method": true, "net_moment_μB_per_formula_unit": 0.99, "formation_energy_with_spin_orbit_eV_per_atom": -0.943, "band_gap_with_spin_orbit_eV": 0.0, "states_at_fermi_level_with_spin_orbit_per_eV_per_atom": 0.63, "dimensions_of_bonding": 3, "is_polar": false, "nearest_neighbours_Å": {"Sc–Ge": 2.7, "Sc–Sb": 2.9}, "neighbours": {"Sc": "4 Ge at 2.70 to 3.03 Å, 2 Sb at 2.90 and 3.06 Å and 5 Sc at 3.15 to 3.64 Å", "Ge": "8 Sc at 2.70 to 3.03 Å", "Sb": "8 Sc (4 at 2.90 and 4 at 3.06 Å)"}, "shortest_distances_of_other_pairs_Å": {"Ge–Sb": 3.91, "Ge–Ge": 3.97}, "lowest_mixture_of_other_formulas": [{"formula": "Sc5Ge2Sb2", "space_group": "Cmce", "share_of_atoms": 0.643, "formation_energy_eV_per_atom": -1.029, "structure_is_from": "Alexandria"}, {"formula": "Sc5Ge3", "space_group": "P6_3/mcm", "share_of_atoms": 0.191, "formation_energy_eV_per_atom": -0.919, "structure_is_from": "the Materials Project"}, {"formula": "Sc4Ge3", "space_group": "I-43d", "share_of_atoms": 0.167, "formation_energy_eV_per_atom": -0.928, "structure_is_from": "OQMD"}], "energy_above_that_mixture_meV_per_atom": 49}, "notes_on_the_results": {"notes": ["DFT often gives a metal weak moments that the real one lacks, so this one's may not be real."]}, "run_times": {"relaxation_and_ground_state": ["The learned potential PET-MAD, first guess at the structure, which DFT may not use (14 atoms): 8 s on 4 vCPUs (Intel Xeon).", "r²SCAN single point, 5 runs (14 atoms): from 19 s (5×5×5 k-mesh, light settings) to 51 s (7×7×7 k-mesh) on 4 vCPUs (Intel Xeon), summing to 3.0 min.", "r²SCAN single point, 8 runs (spin-polarised): from 11 s (28 atoms, 54 k-points, light settings) to 54 s (14 atoms, 5×5×5 k-mesh, light settings) on 16 vCPUs, summing to 4.5 min.", "r²SCAN relaxation (14 atoms, 5×5×5 k-mesh, spin-polarised, 5 steps): 41 s on 16 vCPUs (Intel Xeon).", "r²SCAN single point with band energies (14 atoms, 7×7×7 k-mesh, bands at 95 k-points, spin-polarised): 62 s on 16 vCPUs (Intel Xeon).", "r²SCAN single point with density of states (14 atoms, 4×4×4 k-mesh, 8×8×8 k-mesh for the density of states, spin-polarised): 12 s on 16 vCPUs (AMD EPYC).", "r²SCAN+SOC single point with density of states (14 atoms, 4×4×4 k-mesh, 8×8×8 k-mesh for the density of states): 38 s on 16 vCPUs (AMD EPYC).", "Together these used 2.1 vCPU-hours."]}}